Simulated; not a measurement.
{"formula": "Ca3MgO4", "space_group": "Pmmm", "property": "orbital make-up of the electronic states", "method": {"name": "r²SCAN, with Löwdin's projections of the states", "program": "our DFT code", "known_error": "In our tests on 61 crystals, our DFT code and VASP agreed within 0.05 eV on a centre and 1 point on a share nine times in ten, but another choice of orbitals often changes a share by 10 to 60% of itself, and typically moves a centre by 0.1 eV, or by 0.3 for an early metal's d and 0.7 for a metal's p."}, "notes": ["Our DFT code projects the states on free atoms' orbitals, made orthogonal by Löwdin's method, and our own script averages over energy, so counts and shares are approximate.", "A shell's centre is the mean energy of the middle 80% of its filled states, over all its element's atoms, and its marks are the means around their 10% and 90% points. Its count includes its share of the bonds, so a formally empty shell has one too.", "What a shell has below the lowest energy that is counted, as in the 2s bands of N, O and F, is left out, so its count can be short.", "Energies are from the valence-band top, and states are counted down to −12 eV. A shell may have gaps between its marks, so its centre is a mean and needn't be a level. Weight in a distant band can pull a mark far out, and the centre too.", "The shares of the highest filled and the lowest empty state are means over any states that are degenerate with them. Those within 0.3 eV can differ, since a flatter band nearby can outweigh that state.", "The rest of the states lies in shells that aren't named, such as most elements' outer s, or in no orbital, as between the atoms. Most metals' empty p shells aren't projected on, so their neighbours' counts and shares take in part of that weight.", "The empty d shell of Ca is projected on for the shares, and not for the counts.", "The d shell of Ca is wide enough to take in part of the neighbours' states, so its weight in the filled states can be too high.", "The remaining notes are on the crystal's structure and ground state.", "The gap in r²SCAN is typically 20 to 30% too narrow, by our tests."], "structure": {"cell": {"a": 3.284, "b": 4.7, "c": 6.607}, "sites": [["Ca", "1a", 0, 0, 0], ["Ca", "2t", 0.5, 0.5, 0.2577], ["Mg", "1c", 0, 0, 0.5], ["O", "1e", 0, 0.5, 0], ["O", "1g", 0, 0.5, 0.5], ["O", "2s", 0.5, 0, 0.2707]], "relaxed_in": "r²SCAN", "starting_structure": "a calculated one from the Open Quantum Materials Database"}, "values": {"filled_shells": {"O 2p": {"electrons_per_atom": 5.4, "centre_eV": -1.23, "lower_mark_eV": -2.4, "upper_mark_eV": -0.5}}, "shares_within_0.3_eV_of_the_valence_band_top_percent": {"O 2p": 95, "Ca 3d": 3, "the rest": 2}, "shares_within_0.3_eV_of_the_conduction_band_bottom_percent": {"Ca 3d": 95, "O 2p": 3, "the rest": 2}, "shares_of_the_highest_filled_state_percent": {"O 2p": 98, "the rest": 2}, "shares_of_the_lowest_empty_state_percent": {"Ca 3d": 96, "O 2p": 2, "the rest": 2}}, "ground_state": {"method": "r²SCAN", "program": "our DFT code", "energy_above_hull_meV_per_atom": 85, "magnetic_order": "none"}, "run_times": {"this_property": ["Our DFT code, r²SCAN single point with density of states, 2 runs (8 atoms, 192 k-points, 1,836-point k-mesh for the density of states): 9 to 11 s each on 16 vCPUs (AMD EPYC).", "Of these, the runs added for the analysis of the shells (methods run: r²SCAN) used 2.9 vCPU-minutes.", "Of these, the runs added for the analysis of the band edges (methods run: r²SCAN) used 2.4 vCPU-minutes.", "A calculation may also rest on runs that weren't added for it."]}}